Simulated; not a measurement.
{"formula": "Na3CoSc3O8", "space_group": "R-3m", "property": "magnetic ordering temperature, exchange couplings and magnons", "method": {"name": "r²SCAN+U (U = 2.3 eV on Co) fit to collinear orders' energies, with a classical Monte Carlo", "program": "The DFT code and UppASD 6.0.2", "known_error": "On oxides and fluorides with a U it was mostly too low, and came within a quarter of the measured ordering temperature for 7 of 9 in our first test but only 1 of 11 in a second, where it gave 0.1 to 2 times the measured one, and it was far too high for a ferromagnetic iodide."}, "notes": ["These values belong to the calculated collinear order, which may well not be the real one, and another order would have others.", "The couplings are from the energies of collinear orders, with the relaxed crystal held. 6 runs were made, in cells of up to 30 atoms. The k-meshes have 24 to 32 points.", "They are fitted to E = −Σ J e·e over pairs of unit vectors, so a positive J favours parallel spins. There are 3 couplings, out to 8.9 Å, which take in those of longer bonds. They have as many terms as there are energies, so nothing tests the fit.", "The model leaves out anisotropy, which can hold a collinear order against a small gain.", "The Curie–Weiss temperature is much rougher than an ordering temperature, and can have the wrong sign where couplings compete.", "A coupling's neighbours are the number of such pairs that an atom of its first site has, on average.", "With the same couplings, quantum spins S would have mean-field and Curie–Weiss temperatures (S + 1)/S times as large as these classical ones.", "With a U the couplings and magnons may still be too strong. Classical spins order too low, which can hide that in the temperature.", "The remaining notes are on the crystal's structure and ground state.", "In our tests on oxides, the gap in r²SCAN with a U missed measured ones by 0.5 eV on average, and was about as often too wide as too narrow.", "r²SCAN+U can choose the wrong magnetic order, or give one to a crystal that really has none."], "caution": "Some of these results are doubtful; see the notes after them.", "values": {"neel_temperature_K": null, "mean_field_temperature_K": null, "curie_weiss_temperature_K": -3.4, "model_keeps_the_order": false, "magnon_bandwidth_meV": null, "mean_spins_with_what_they_induce_μB": {"Co": 1.0}, "chief_couplings": [{"pair": "Co–Co", "distance_Å": 6.17, "neighbours": 6, "spins": "67% opposed", "J_meV": -0.13}, {"pair": "Co–Co", "distance_Å": 6.47, "neighbours": 6, "spins": "67% opposed", "J_meV": -0.02}, {"pair": "Co–Co", "distance_Å": 8.94, "neighbours": 6, "spins": "parallel", "J_meV": 0.0}]}, "structure": {"cell": {"a": 6.167, "c": 16.206}, "sites": [["Na", "9d", 0.5, 0, 0.5], ["Co", "3a", 0, 0, 0], ["Sc", "9e", 0.5, 0, 0], ["O", "6c", 0, 0, 0.2661], ["O", "18h", 0.1531, 0.8469, 0.0639]], "relaxed_in": "r²SCAN+U (U = 2.3 eV on Co)", "starting_structure": "a calculated one from the Alexandria database"}, "ground_state": {"method": "r²SCAN+U", "program": "dft", "energy_above_hull_meV_per_atom": 52, "magnetic_order": "antiferromagnetic"}, "notes_on_the_results": {"notes": ["All of one atom's couplings add up to: Co +0.28 meV. In such a sum each counts as positive where it favours this order. In the model, parallel spins lie 0.58 meV per spin above this order, with the structure held.", "Cooled in UppASD, the model ends in a spiral or canted state, 0.05 meV per spin below this order. That gain is 25.5% of the cooled state's energy. In that state the Co–Co pairs at 6.17 Å that are parallel in this order have a mean cosine of −0.50, and the Co–Co pairs at 6.17 Å that are opposed in this order have a mean cosine of −0.50.", "In a classical Monte Carlo (UppASD) the cooled state orders at 0.53 K, against 1.5 K in mean field. Since that state isn't the collinear order that was calculated, neither of its temperatures is given as a value. Many other orders have almost the same energy, and the order in which the simulated sample began may only be frozen in, so the Monte Carlo's figure is an upper bound."]}, "run_times": {"this_property": ["r²SCAN+U single point, 4 runs (30 atoms, spin-polarised): from 13 s (24 k-points) to 15 s (30 k-points) on 16 vCPUs (Intel Xeon), summing to 56 s.", "r²SCAN+U single point, 2 runs (30 atoms, 32 k-points, spin-polarised): 28 to 36 s each on 4 vCPUs (Intel Xeon).", "UppASD, classical Heisenberg Monte Carlo temperature scan with the model's ground state (2 spins and 18 couplings per cell, supercells of some thousands of spins): 77 s on 16 vCPUs (Intel Xeon).", "Together these used 40 vCPU-minutes."]}}